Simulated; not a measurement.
{"formula": "La2YFeSn", "space_group": "P4/mmm", "property": "a calculation that gave no result", "of": {"calculation": "magnetocrystalline anisotropy", "settings": {"functional": "r2SCAN", "self-consistent": false}}, "method": {"name": "magnetocrystalline anisotropy, for the crystal as relaxed in r²SCAN", "program": "dft"}, "notes": ["The remaining notes are on the crystal's structure and ground state.", "r²SCAN puts the magnetic metals Cr, Fe and Co too low in energy beside many of their compounds, so one that has been made can seem unstable, most of all where that element is among its competing phases."], "caution": "The crystal's structure or ground state is in some doubt; see the notes after the results.", "structure": {"cell": {"a": 5.037, "c": 5.433}, "sites": [["La", "2e", 0, 0.5, 0.5], ["Y", "1a", 0, 0, 0], ["Fe", "1b", 0, 0, 0.5], ["Sn", "1c", 0.5, 0.5, 0]], "relaxed_in": "r²SCAN", "starting_structure": "a calculated one from the Alexandria database"}, "ground_state": {"method": "r²SCAN", "program": "dft", "energy_above_hull_meV_per_atom": 185, "magnetic_order": "antiferromagnetic", "kind_of_order_is_decided_in_this_method": false}, "notes_on_the_results": {"notes": ["The anisotropy is not settled, since the spins' response to spin–orbit coupling could not be solved.", "The remaining notes are on the crystal's structure and ground state.", "The magnetic order is undecided, since the lowest states are too close to rank with confidence. DFT often gives a metal weak moments that the real one lacks, so this one's may not be real."]}, "run_times": {"this_calculation": ["r²SCAN single point with force-theorem magnetic anisotropy, stopped by an error (10 atoms, 6×6×6 k-mesh, spin-polarised): 40 s on 16 vCPUs (Intel Xeon)."]}}